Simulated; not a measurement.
{"title": "Dissociative adsorption, on W(110), with half a layer of O in threefold hollows (2×1): TiCl₄ dissociates at its bond to Cl", "sort": "dissociative adsorption", "process": "Steps of this sort occur in chemical vapour and atomic layer deposition. These molecules and this surface are one of many combinations that were calculated for comparison, and need not be a working process.", "equation": "TiCl₄ → TiCl₃* + Cl*", "notation": "A star marks what is bound to the surface.", "surface": "W(110), with half a layer of O in threefold hollows (2×1)", "molecules": ["TiCl₄, titanium tetrachloride"], "series": [{"series": "on several surfaces: TiCl₄ dissociates at its bond to Cl", "what_changes": "the surface", "here": "W(110), with half a layer of O in threefold hollows (2×1)"}, {"series": "on W(110), with half a layer of O in threefold hollows (2×1): MCl₄ dissociates at its bond to Cl", "what_changes": "the central atom M", "here": "Ti"}, {"series": "on W(110), with half a layer of O in threefold hollows (2×1): TiL₄ dissociates at its bond to L", "what_changes": "the ligand L", "here": "Cl"}], "method": {"slab": "The slab was cut from the bulk crystal, with 4 atomic layers. The lowest 2 are held at the bulk's places. The cell has r²SCAN+rVV10's own lattice constants. For this record DFT relaxed all but the 32 held atoms of the slab's 72 (W₆₄O₈), in a periodic cell of 10.95 by 10.95 Å at 109° (1.13 nm²) that is 27.5 Å high.", "dft": "Plane-wave PAW DFT in our DFT code, with a cutoff of 540 eV (around which the plane waves fade out), a 3×3 mesh of k-points centred on Γ, Gaussian smearing of 0.2 eV and a dipole correction. Each gas is one molecule in a box, at the same cutoff. Structures were converged on r²SCAN+rVV10's own forces, to 0.03 eV/Å unless a doubt says otherwise, by our optimiser, in which a learned potential only chooses the next point. Each energy is then a single point with a search for lower electronic states, magnetic ones included. The values in rev-vdW-DF2 and RPBE are such single points on r²SCAN+rVV10's structures, and not those methods' own minima or saddles. RPBE has no dispersion term, so can put a state that dispersion binds, as it does a large adsorbed molecule, far too high.", "search": "Paths were searched with the potential PET-MAD (PET-MAD-S 1.6, learned from r²SCAN without spin), with D3(BJ) added. From 18 choices of reacting atoms it relaxed 209 poses with the bonds half made, tried to climb from 34 of them to saddles, and drove the bonds from 20 other starts, and found 23 paths, repeats included. The choices were of these sorts: with the molecule's Ti brought to an O atom bonded to three W, and its Cl to a W atom bonded to one O and ten W; with the molecule's Ti brought to an O atom bonded to three W, and its Cl to a W atom bonded to two O and ten W; over one W atom; with the molecule's Ti brought to a W atom bonded to one O and ten W, and its Cl to a W atom bonded to one O and ten W; with the molecule's Ti brought to a W atom bonded to two O and ten W, and its Cl to a W atom bonded to one O and ten W; with the molecule's Ti brought to a W atom bonded to one O and ten W, and its Cl to a W atom bonded to two O and ten W; with only the ligand brought to a W atom bonded to one O and ten W. A second learned potential made 163 further searches for saddles and relaxed 200 poses of the adsorbed gas. 10 of the lowest paths were then tried in DFT. The record gives one that runs downhill from the gas if there is one, and otherwise the lowest, preferring those without side reactions. A lower path, or another reaction altogether, may exist. Any barrier between the gas and the path's start wasn't searched for in DFT.", "zero_point_terms": "They are harmonic, from the vibrations of 9 atoms at and around the reacting bonds, with all the others held. Each is for r²SCAN+rVV10's own states, and needn't suit a method whose value is between others."}, "known_errors": ["This sort of step missed our check against measurements. Against 10 barriers from the gas to the dissociation of H₂, CH₄ and NH₃ on elemental metals, derived from experiments, r²SCAN+rVV10 was off by 0.34 eV on average (55% of their mean size), and too low in 9. Of 24 differences over 0.3 eV between those cases, r²SCAN+rVV10 had the right sign in 24, and was off by 0.26 eV (35%) on average. Most of the references are for a rigid face, where ours relaxes. That of H₂ on Ru is on the way in from the gas, where ours is a later saddle. No precursor was checked.", "In 97 random steps of this kind, searched with one potential, a second search with twice the tries found a path more than 0.1 eV lower, or one with no barrier, in 16, where barriers averaged 0.9 eV. Three slower ones hadn't ended, and neither search can find a mechanism that wasn't among its routes.", "On our structures, mostly of non-metals, VASP's single points repeated 133 of r²SCAN+rVV10's barriers to 0.008 eV on average (1% of their mean size), and 159 reaction energies to 0.012 eV (1%). A finer k-mesh moved such values by under 0.01 eV on average (under 1%), and by 0.17 eV at most.", "Energies are electronic ones, extrapolated to no smearing, with no zero-point, thermal or entropy terms and no spin–orbit coupling. They hold for this slab and coverage, and the slab's size wasn't varied for this case."], "reacting_bonds": {"site_and_mechanism": "with the molecule's Ti brought to an O atom bonded to three W, and its Cl to a W atom bonded to two O and ten W", "bonds_to_break": ["Ti73–Cl75"], "pairs_that_the_search_drew_together": ["Ti73–O72", "Cl75–W64"]}, "outcome": "No barrier was found along this path. DFT followed it downhill to the reacted state. It starts 1.63 eV below the reactants apart, with the gas's nearest atom 2.1 Å from one of the surface's. That took a rough scan of the bonds' lengths out of a shallow minimum, which rose by no more than 0.01 eV.", "values": [{"quantity": "barrier from the path's start to its end", "definition": "No saddle was found, in r²SCAN+rVV10. The other methods didn't test that.", "eV": {"r²SCAN+rVV10": 0.0}}, {"quantity": "adsorption energy", "definition": "The energy of the path's start less that of the reactants apart. It's negative where the gas binds, before it reacts. Only places near the reacting sites were searched.", "eV": {"r²SCAN+rVV10": -1.63, "rev-vdW-DF2": -1.32, "RPBE": 0.34}, "agreement": "The slab's 2 methods with dispersion agree on the sign, and span 0.31 eV, or 19% of r²SCAN+rVV10's value. RPBE, without dispersion, has the opposite sign to r²SCAN+rVV10.", "zero_point_term_to_add_eV": {"r²SCAN+rVV10": 0.01}}, {"quantity": "reaction energy", "definition": "The energy of the path's end less that of the reactants apart. It's negative where the step releases energy. The product is the minimum in which this path ends, and may not be the lowest.", "eV": {"r²SCAN+rVV10": -2.61, "rev-vdW-DF2": -2.14, "RPBE": -0.13}, "agreement": "The slab's 2 methods with dispersion agree on the sign, and span 0.47 eV, or 18% of r²SCAN+rVV10's value. RPBE, without dispersion, has the same sign as r²SCAN+rVV10.", "zero_point_term_to_add_eV": {"r²SCAN+rVV10": 0.03}}], "notes": ["A separate search over sites and conformers found no product of this equation alone that lies more than 0.05 eV below this path's."], "states": {"about": "All of these are r²SCAN+rVV10's, unless a key names another method. An atom's number is its place in the cell, and a bonded neighbour is any atom within about 1.3 times the sum of the covalent radii, which at a saddle can be a mere contact. Energies count from the surface before the step, with any arriving gas far away. Where a molecule has no bound empty level, its LUMO is a state of its box. A d band's centre is taken from 10 eV below the Fermi level to 5 eV above. The dipole is the whole cell's, and is positive where its positive end is on top.", "in_order": [{"state": "the surface before the step", "is": "a minimum", "bonded_neighbours_Å": {"W64": "O72 2.05, O71 2.07, 10 W at 2.63 to 3.19", "O72": "W60 2.04, W64 2.05, W61 2.07"}, "bader_charges_e": {"W64": 0.64, "O72": -1.14}, "work_function_eV": 5.13, "d_band_centres_from_the_fermi_level_eV": {"W64": -0.48}, "dipole_e_Å": 0.0}, {"state": "the arriving gas", "is": "a molecule of TiCl₄", "lengths_Å": {"Ti73–Cl75": 2.17}, "bonded_neighbours_Å": {"Ti73": "Cl77 2.17, Cl74 2.17, Cl75 2.17, Cl76 2.17", "Cl75": "Ti73 2.17"}, "bader_charges_e": {"Ti73": 2.03, "Cl75": -0.51}, "homo_lumo_gap_eV": {"r²SCAN+rVV10": 4.07}}, {"state": "the path's start", "is": "a minimum", "energy_eV": -1.63, "lengths_Å": {"Ti73–Cl75": 2.53, "Ti73–O72": 2.07, "Cl75–W64": 2.82}, "bonded_neighbours_Å": {"W64": "O72 2.04, O71 2.14, 10 W at 2.61 to 3.22, Cl75 2.82, Ti73 3.06", "O72": "W64 2.04, W61 2.09, W60 2.20, Ti73 2.07", "Ti73": "O72 2.07, O71 2.14, Cl77 2.20, Cl76 2.21, Cl74 2.37, Cl75 2.53, W64 3.06", "Cl75": "Ti73 2.53, W52 2.56, W64 2.82"}, "bader_charges_e": {"W64": 0.59, "O72": -1.23, "Ti73": 2.08, "Cl75": -0.6, "sum over the atoms from the gas": -0.12}, "work_function_eV": 5.47, "dipole_e_Å": -0.22, "other_bonds_since_the_reactants": "W52–Cl75, W60–Cl74, W64–Ti73 and O71–Ti73 formed"}, {"state": "the path's end", "is": "a minimum", "energy_eV": -2.61, "lengths_Å": {"Ti73–Cl75": 3.49, "Ti73–O72": 1.96, "Cl75–W64": 2.7}, "bonded_neighbours_Å": {"W64": "O72 2.07, O71 2.15, 10 W at 2.66 to 3.30, Cl75 2.70, Ti73 2.93", "O72": "Ti73 1.96, W64 2.07, W61 2.12, W60 2.19", "Ti73": "O71 1.87, O72 1.96, Cl77 2.22, Cl76 2.37, Cl74 2.57, W60 2.81, W64 2.93, W59 3.04", "Cl75": "W52 2.48, W49 2.62, W64 2.70"}, "bader_charges_e": {"W64": 0.58, "O72": -1.21, "Ti73": 1.95, "Cl75": -0.55, "sum over the atoms from the gas": -0.36}, "work_function_eV": 5.32, "dipole_e_Å": -0.13, "other_bonds_since_the_reactants": "W49–Cl75, W52–Cl75, W56–Cl74, W59–Ti73, W59–Cl76, W60–Ti73, W60–Cl74, W64–Ti73 and 1 more formed, and W59–O71 parted"}]}, "structures": {"about": "Positions in Å of the reacting groups and the atoms that hold them, with the vacuum along +z. The slab is periodic in its plane, so two bonded atoms may be printed a cell apart. The minima and saddles are r²SCAN+rVV10's.", "the path's start": "W49 3.57 5.28 12.63; W52 4.45 2.62 12.74; W56 -3.66 2.54 12.70; W59 -0.12 0.05 12.64; W60 -1.07 2.62 12.76; W61 0.93 5.16 12.69; W64 1.85 2.59 12.66; O71 1.30 0.95 13.93; O72 0.55 3.51 13.94; Ti73 0.92 2.28 15.56; Cl74 -1.42 2.02 15.28; Cl75 3.34 2.83 15.04; Cl76 1.25 0.59 16.93; Cl77 0.90 3.97 16.97", "the path's end": "W49 3.53 5.27 12.70; W52 4.52 2.63 12.70; W56 -3.61 2.54 12.71; W59 -0.19 0.02 12.76; W60 -0.99 2.61 12.69; W61 0.88 5.16 12.68; W64 1.86 2.60 12.68; O71 1.68 1.03 14.14; O72 0.52 3.52 13.97; Ti73 0.32 1.92 15.08; Cl74 -2.07 2.85 14.99; Cl75 3.37 3.58 14.69; Cl76 -0.69 -0.23 15.22; Cl77 0.66 2.52 17.18"}, "run_times": ["search for the step's paths with the learned potential PET-MAD and D3(BJ) (77 atoms): 1,497 s on 16 vCPUs (Intel Xeon).", "first guesses at the step's saddles with the learned potential PET-MAD and D3(BJ) (77 atoms): 311 s on 16 vCPUs (Intel Xeon).", "searches for saddles and their ends with a learned potential, and not DFT, 3 runs (77 atoms): 9 to 67 s each on one shared H100.", "turning groups about their bonds, with no energies: 2 s on 4 vCPUs (Intel Xeon).", "relaxations with a learned potential, and not DFT, 2 runs (77 atoms): 31 to 53 s each on one shared H100.", "checks of the proposed structures with the learned potential PET-MAD and D3(BJ), 2 runs (77 atoms): 12 to 121 s each on 8 vCPUs (AMD EPYC).", "r²SCAN+rVV10 relaxation in our DFT code, with the learned potential PET-MAD choosing the steps, 8 runs (72 to 77 atoms): 182 to 899 s each on 16 vCPUs (AMD EPYC, Intel Xeon).", "r²SCAN+rVV10 single point in our DFT code, with a search for lower electronic states, 10 runs (72 to 77 atoms): 757 to 1,835 s each on 16 vCPUs (AMD EPYC, Intel Xeon, Intel Xeon 6975P-C).", "r²SCAN+rVV10 relaxation of a molecule in our DFT code, with the learned potential PET-MAD choosing the steps (5 atoms): 19 s on 8 vCPUs (AMD EPYC).", "r²SCAN+rVV10 single point of a molecule in our DFT code, with a search for lower electronic states (5 atoms): 27 s on 8 vCPUs (AMD EPYC).", "r²SCAN+rVV10 search for saddles and their ends in our DFT code, with the learned potential PET-MAD choosing the steps (77 atoms): 5,025 s on 16 vCPUs (AMD EPYC).", "search for the lowest product with the learned potential PET-MAD and D3(BJ) (77 atoms): 138 s on 16 vCPUs (Intel Xeon).", "rev-vdW-DF2 single point of a molecule in our DFT code, with a search for lower electronic states (5 atoms): 17 s on 8 vCPUs (AMD EPYC).", "RPBE single point of a molecule in our DFT code, with a search for lower electronic states (5 atoms): 7 s on 8 vCPUs (AMD EPYC).", "rev-vdW-DF2 single point in our DFT code, with a search for lower electronic states (72 atoms): 997 s on 16 vCPUs (Intel Xeon).", "RPBE single point in our DFT code, with a search for lower electronic states (72 atoms): 451 s on 16 vCPUs (Intel Xeon).", "rev-vdW-DF2 single points on 2 structures in our DFT code, with a search for lower electronic states (77 atoms): 650 s on 16 vCPUs (AMD EPYC).", "RPBE single points on 2 structures in our DFT code, with a search for lower electronic states (77 atoms): 1,323 s on 16 vCPUs (AMD EPYC 9755).", "r²SCAN+rVV10 force constants by finite differences in our DFT code, 3 runs (72 to 77 atoms): 1,111 to 3,664 s each on 16 vCPUs (AMD EPYC, Intel Xeon).", "r²SCAN+rVV10 force constants by finite differences in our DFT code (5 atoms): 121 s on 8 vCPUs (AMD EPYC)."]}